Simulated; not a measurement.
{"formula": "Rb2CeCu2Se4", "space_group": "C2/m", "property": "spin–orbit splittings at the band edges", "method": {"name": "r²SCAN with spin–orbit coupling", "program": "dft", "known_error": "In our tests on 11 semiconductors with no atom heavier than tellurium, r²SCAN's split-off energies were typically 5% under the measured ones (in Carrier and Wei, arXiv:cond-mat/0403409), while its gaps are usually too narrow, and its spin splittings have had only one test against measurement (Sakano et al., arXiv:1205.3005)."}, "notes": ["The bands, and so the gap, were made self-consistent with spin–orbit coupling, with no atom moved.", "The crystal has an inversion, which with time reversal keeps every level twofold, so no band's spins are split.", "Coordinates of k are in the reciprocal axes of the conventional cell.", "The remaining notes are on the crystal's structure and ground state.", "r²SCAN leaves the 4f electron of trivalent Ce at the Fermi level, which can make an insulator a metal. A partly filled 4f shell has several states in r²SCAN, and a calculation can end in one that is up to 0.1 eV per atom above the lowest.", "r²SCAN+rVV10 puts Cu's and Ag's filled d levels too high, so such a compound's gap is typically 0.6 to 1.1 eV too narrow, and can close."], "caution": "Some of these results are doubtful; see the notes after them.", "structure": {"cell": {"a": 14.993, "b": 4.128, "c": 8.012, "beta": 109.11}, "sites": [["Rb", "4i", 0.137, 0, 0.561], ["Ce", "2a", 0, 0, 0], ["Cu", "4i", 0.3214, 0, 0.0146], ["Se", "4i", 0.1999, 0, 0.1673], ["Se", "4i", 0.4785, 0, 0.234]], "relaxed_in": "r²SCAN+rVV10", "starting_structure": "a calculated one from the Alexandria database"}, "values": {"r²SCAN_gap_without_the_coupling_eV": 0.25, "r²SCAN_gap_with_the_coupling_eV": 0.14, "valence_top_at": "Γ", "conduction_bottom_at": "near k = (0, 0.5, 0)", "valence_spin_splitting_meV": 0, "valence_spin_splitting_coefficient_α_eV_Å": 0, "conduction_spin_splitting_meV": 0, "conduction_spin_splitting_coefficient_α_eV_Å": 0}, "ground_state": {"method": "r²SCAN+rVV10", "program": "dft", "energy_above_hull_meV_per_atom": 0, "magnetic_order": "none"}, "notes_on_the_results": {"notes": ["In so narrow a gap the coupling may have inverted the bands, which this calculation doesn't check.", "Without the coupling, neither edge is a threefold level that lies clear of the other bands, so no split-off energy is given.", "The remaining notes are on the crystal's structure and ground state.", "Its Ce comes out tetravalent, with no moment, which is doubtful in a compound without N, O, F or Cl: in our tests Ce was trivalent in all 30 such compounds that had a gap and a measured structure, though most of their formulas ask for that. So the real crystal, if it exists, may have moments on Ce, and then a narrower gap or none, whatever the method's usual error."]}, "run_times": {"this_property": ["r²SCAN single point, 2 runs (9 atoms): 14 s (48 k-points) and 28 s (160 k-points) on 4 vCPUs (Intel Xeon).", "r²SCAN single point with band energies (9 atoms, 108 k-points, bands at 179 k-points): 15 s on 16 vCPUs (Intel Xeon).", "r²SCAN single point with band energies (9 atoms, 108 k-points, bands at 32 k-points): 22 s on 4 vCPUs (Intel Xeon).", "r²SCAN+SOC single point with band energies (9 atoms, 80 k-points, with a search for the band edges over many further k-points): 18 s on 16 vCPUs (Intel Xeon).", "Together these used 13 vCPU-minutes."]}}